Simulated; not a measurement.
{"formula": "NaBa3Ru2O9", "space_group": "P6_3/mmc", "property": "altermagnetism and spin splitting", "method": {"name": "r²SCAN", "program": "dft", "known_error": "Its classing of a given order agreed with a second analysis for all 137 antiferromagnets in our tests, so it is as sure as the calculated order and structure."}, "notes": ["These values belong to the calculated collinear order, which may well not be the real one, and another order would have others.", "The remaining notes are on the crystal's structure and ground state.", "Without a U, r²SCAN can turn an insulating oxide or halide with moments into a metal.", "r²SCAN can give a metal moments that are too large, or that the real one lacks, and can choose the wrong order."], "caution": "The crystal's structure or ground state is in some doubt; see the notes after the results.", "structure": {"cell": {"a": 5.865, "c": 14.484}, "sites": [["Na", "2a", 0, 0, 0], ["Ba", "2b", 0, 0, 0.25], ["Ba", "4f", "1/3", "2/3", 0.0913], ["Ru", "4f", "1/3", "2/3", 0.6549], ["O", "6h", 0.5174, 0.0348, 0.25], ["O", "12k", 0.1774, 0.3548, 0.5899]], "relaxed_in": "r²SCAN", "starting_structure": "a measured one from the Crystallography Open Database"}, "values": {"is_altermagnet": false, "largest_spin_moment_within_a_sphere_μB": 1.17, "best_other_order_less_best_altermagnet_meV_per_magnetic_atom": -52}, "ground_state": {"method": "r²SCAN", "program": "dft", "energy_above_hull_meV_per_atom": 0, "magnetic_order": "antiferromagnetic"}, "notes_on_the_results": {"notes": ["In the calculated order, spins are parallel out to 2.75 Å, and opposed in all of the Ru–Ru pairs at 5.62 Å and in none at 5.86 Å. The real crystal's pattern can be another.", "It isn't an altermagnet, since an inversion takes one spin's atoms to the other's, which makes the two spins' bands the same at every k-point. Of the orders that were searched, the best altermagnet lies 52 meV per Ru higher. That compares the best order of each sort on the structure and k-points of the search's rougher runs, and so leaves out what each gains by relaxing.", "The remaining notes are on the crystal's structure and ground state.", "The Ru ions lie on a symmetry axis and, by a rough count from the net moment, may have their d level partly filled. Uniform strains that split it led to no clearly lower state, but no run started from a Jahn–Teller distortion that alternates from ion to ion. So r²SCAN could have missed a gap that needs such a distortion, or an order of the orbitals or charges.", "The ground state's Fermi level lies about 0.1 eV below a gap of about 0.9 eV, with 2 holes between them for every 30 atoms.", "The ground state leaves out spin–orbit coupling, which is strong on Ru, and can change or remove the moments, and with them the order and any gap."]}}